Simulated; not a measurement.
{"formula": "AuRh2Te4", "space_group": "C2/m", "property": "optical response and colour of a metal", "method": {"name": "r²SCAN", "program": "dft", "known_error": "In our tests on 21 metals, its reflectance near 633 nm missed the measured one by 4 percentage points in the median, but by 19 to 28 in copper, TiN and AuAl₂, and in an earlier test by 38 in VN."}, "notes": ["The spectrum is that of independent particles, without local fields or spin–orbit coupling. The free electrons' damping isn't calculated, but taken as 0.1 eV. The transitions between bands are smeared by 0.1 eV, and their lifetimes, which would smooth peaks and dips, are left out.", "A reflectance is a flat surface's at normal incidence, and the colour is that of its mirror reflection in daylight. They and ε are means over polarisations. The film is free-standing and has that mean ε, and the sunlight is AM1.5G. The sphere is far smaller than the wavelength, and a value for a range is a mean over photon energy. The dip is the lowest clear local minimum from 390 to 750 nm, and its place is only rough.", "The lowest plasmon is taken as the first energy at which ε₁ rises through zero with an ε₂ under 2, or under 5 if that zero is sharp. The strongest peak of energy loss can lie far higher. Over 8 eV ε₁ often grazes zero, so the plasmon can be many eV wide, and another zero could have counted. Its energy hasn't been tested against measurement."], "structure": {"cell": {"a": 13.443, "b": 4.168, "c": 7.013, "beta": 119.94}, "sites": [["Au", "2a", 0, 0, 0], ["Rh", "4i", 0.2472, 0, 0.2394], ["Te", "4i", 0.1407, 0, 0.7963], ["Te", "4i", 0.36, 0, 0.6838]], "relaxed_in": "r²SCAN", "starting_structure": "a calculated one from the Alexandria database"}, "values": {"unscreened_plasma_energy_of_free_electrons_eV": 3.06, "least_unscreened_plasma_energy_over_polarisations_eV": 2.16, "polarisation_of_plasmon_and_onset": "in the direction in which the crystal conducts best", "lowest_plasmon_eV": 17.56, "interband_onset_eV": null, "reflectance_percent": {"450 nm": 49, "550 nm": 57, "633 nm": 55, "650 nm": 54}, "permittivity_at_633_nm": {"ε1": 2.9, "ε2": 24}, "dip_in_reflectance": {"wavelength_nm": 720, "reflectance_percent": 52}, "interband_ε2": {"0.5 eV": 28, "0.75 eV": 30, "1 eV": 30, "1.25 eV": 27, "1.5 eV": 23, "2 eV": 24, "3 eV": 10, "5 eV": 7.2}, "colour_CIELAB": {"L*": 79, "a*": -3, "b*": 6, "C*": 7}, "sunlight_absorbed_by_an_opaque_piece_percent": 46, "daylight_through_a_10_nm_film_percent": 22, "width_of_hyperbolic_range_eV": 0.0, "absorption_of_a_small_sphere_in_water_um2_per_um3": {"400 to 700 nm": 18, "700 to 1350 nm": 5.2}, "mean_interband_ε2_from_800_to_2500_nm": 28}, "ground_state": {"method": "r²SCAN", "program": "dft", "energy_above_hull_meV_per_atom": 110, "magnetic_order": "none"}, "notes_on_the_results": {"notes": ["The free electrons' plasma energy is 3.06 eV (3.6 along b, 3.3 at 51° from c and 2.2 at 21° from a). The plasmon is given for light polarised in the direction in which the crystal conducts best. That polarisation's ε₁ first rises through zero at 0.68 eV, but with an ε₂ of 30 that is too damped to count as a plasmon. The lowest zero that is sharp, or has little loss, is the plasmon at 17.56 eV.", "For light polarised in the direction in which the crystal conducts best, the ε₂ of the transitions between bands is already over 1 at 0.3 eV, the lowest energy that is looked at, so no onset is given. A clear window, in which it stays under 1 just above the plasmon, is looked for only where the plasmon lies under 5 eV.", "At 633 nm, depending on the polarisation, the reflectance runs from 50 to 59%, a contrast of 9 points.", "The absorption of a small sphere of it in water has no strong, clear peak between 0.5 and 5 eV, but rises to 54 μm² per μm³ by 5 eV. The sphere's plasmon needs ε₁ near −3.5 and a small ε₂.", "From 2.74 eV to 4.22 eV, ε₁ is negative for one polarisation and positive for another, and that is the widest of several such stretches. But to count as hyperbolic it has to be larger in size than ε₂ in both, and no such range is 0.05 eV wide. Within that stretch it comes nearest at 3.16 eV, where ε is −3.3 + 9.7i along c and 2.4 + 6.6i perpendicular to the bc plane."]}, "run_times": {"this_property": ["r²SCAN single point with independent-particle optics (7 atoms, 384 k-points, 117 bands, k·p interpolation between the k-points): 3.5 min on 4 vCPUs (Intel Xeon)."]}}